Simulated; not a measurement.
{"formula": "In2TiF6", "space_group": "P-3m1", "property": "phonon spectrum", "method": {"name": "harmonic phonons by finite displacements in r²SCAN+U", "program": "Our DFT code for the forces and phonopy 4.13 for the interpolation, with our own scripts for the force constants and sums", "known_error": "In our tests of r²SCAN, 11 of 136 crystals with a measured structure had an imaginary mode, and in 7 crystals whose lowest mode was at 20i to 73i cm⁻¹, VASP's lay within 9 cm⁻¹ of it."}, "notes": ["The force constants are from frozen waves at 6 distinct wavevectors, on a superlattice that is at least 11 Å across.", "The LO–TO splitting is from Born charges and ε∞ found by perturbation theory in our DFT code with r²SCAN+U.", "The optical frequencies at Γ are without the shift of the longitudinal modes.", "The zone's boundary is listed only where a wave doubles the cell.", "The dispersion's lines are in the reciprocal axes of the conventional cell, and run from Γ up to the wave that doubles the primitive cell. A point with * is interpolated, which is least sure for the lowest branches, and can make a real mode imaginary. At ζ = 0 the longitudinal modes have their shift for that direction. A mode with * that lies below the lowest calculated one may be the interpolation's own error.", "A negative frequency is an imaginary one.", "The remaining notes are on the crystal's structure and ground state.", "In our tests on five chlorides and bromides, the gap in r²SCAN with a U was up to 1.5 eV too narrow. We have tested no fluoride, whose gap may be several eV too narrow."], "caution": "Some of these results are doubtful; see the notes after them.", "structure": {"cell": {"a": 5.934, "c": 4.759}, "sites": [["In", "2d", "1/3", "2/3", 0.3719], ["Ti", "1a", 0, 0, 0], ["F", "6i", 0.151, 0.849, 0.7764]], "relaxed_in": "r²SCAN+U (U = 1.4 eV on Ti)", "starting_structure": "a calculated one, made by putting other elements into a structure from the Materials Project or the Crystallography Open Database and relaxing it with the learned potential PET-OMat"}, "values": {"has_imaginary_modes": true, "most_imaginary_frequency_cm-1": -32, "most_imaginary_at": "Γ", "highest_frequency_cm-1": 626, "optical_frequencies_at_gamma_cm-1": [-32, -32, 25, 45, 50, 50, 51, 62, 62, 154, 154, 161, 245, 245, 248, 270, 273, 273, 427, 427, 503, 521, 521, 579], "highest_longitudinal_frequency_at_gamma_cm-1": 626, "frequencies_at_zone_boundary_cm-1": {"M": [-22, -17, 14, 28, 38, 55, 55, 57, 71, 87, 94, 100, 147, 162, 163, 241, 248, 259, 269, 272, 276, 433, 447, 493, 512, 582, 600], "L": [-21, 9, 12, 51, 57, 61, 61, 66, 67, 75, 85, 91, 128, 135, 156, 246, 253, 268, 269, 271, 296, 430, 450, 513, 515, 521, 579], "A": [20, 20, 32, 53, 53, 58, 58, 68, 68, 70, 89, 117, 130, 130, 155, 253, 253, 253, 264, 264, 270, 436, 436, 508, 508, 584, 603]}, "dispersion_cm-1": {"(ζ, 0, 0)": {"ζ = 0": [-32, 0, 0, 0, 25, 45, 50, 50, 51, 62, 62, 133, 154, 158, 161, 245, 245, 247, 270, 273, 280, 427, 427, 503, 521, 579, 625], "ζ = 1/4*": [-24, -13, 14, 24, 37, 49, 55, 58, 62, 62, 73, 124, 152, 160, 160, 242, 246, 254, 270, 275, 276, 430, 435, 499, 516, 580, 614], "ζ = 1/2": [-22, -17, 14, 28, 38, 55, 55, 57, 71, 87, 94, 100, 147, 162, 163, 241, 248, 259, 269, 272, 276, 433, 447, 493, 512, 582, 600]}, "(ζ, ζ, 0)": {"ζ = 0": [-32, 0, 0, 0, 25, 45, 50, 50, 51, 62, 62, 133, 154, 158, 161, 245, 245, 247, 270, 273, 280, 427, 427, 503, 521, 579, 625], "ζ = 1/3*": [-33, 15, 15, 44, 49, 49, 65, 68, 68, 87, 87, 95, 157, 158, 158, 240, 254, 254, 269, 273, 273, 435, 435, 493, 560, 560, 582], "ζ = 1/2": [-22, -17, 14, 28, 38, 55, 55, 57, 71, 87, 94, 100, 147, 162, 163, 241, 248, 259, 269, 272, 276, 433, 447, 493, 512, 582, 600]}, "(0, 0, ζ)": {"ζ = 0": [-32, -32, 0, 0, 0, 25, 50, 50, 51, 62, 62, 139, 154, 154, 161, 245, 245, 256, 270, 273, 273, 427, 427, 521, 521, 579, 626], "ζ = 1/4": [-13, -13, 27, 33, 33, 56, 58, 58, 61, 61, 61, 132, 143, 143, 158, 249, 249, 250, 269, 269, 275, 431, 431, 515, 515, 579, 617], "ζ = 1/2": [20, 20, 32, 53, 53, 58, 58, 68, 68, 70, 89, 117, 130, 130, 155, 253, 253, 253, 264, 264, 270, 436, 436, 508, 508, 584, 603]}}, "density_of_states": {"bin_width_cm-1": 40, "percent_of_modes": [8, 25, 6, 11, 1, 0, 20, 2, 0, 0, 5, 2, 7, 2, 5, 1], "percent_imaginary": 5.3}, "mean_frequency_cm-1": null, "zero_point_energy_meV_per_atom": null, "vibrational_entropy_J_per_K_mol_atoms": null, "isochoric_heat_capacity_J_per_K_mol_atoms": null}, "ground_state": {"method": "r²SCAN+U", "program": "our DFT code", "energy_above_hull_meV_per_atom": 41, "magnetic_order": "none"}, "notes_on_the_results": {"notes": ["There are imaginary modes at 5 of the 6 wavevectors that were calculated. The lowest calculated mode is 32i cm⁻¹ at Γ. It has 52% of its kinetic energy on F and 40% on In, and moves the atoms mostly perpendicular to c. F moves furthest. So the crystal would distort at 0 K, unless zero-point motion prevents it. Heat can make such a structure stable, which harmonic phonons can't show.", "The sums over the modes don't count as values, since they need every mode to be real. With every imaginary mode, which is 5.3% of all, taken as a real one of the same size, the sums over the zone give a mean frequency of 212 cm⁻¹, a zero-point energy of 39.4 meV per atom, and at 298 K an entropy of 38.4 and a heat capacity of 22.0 J/(K·mol of atoms). The lowest gap in the spectrum runs from 164 to 240 cm⁻¹.", "The remaining notes are on the crystal's structure and ground state.", "Another structure of this formula, one from Alexandria in space group C2/m, lies 24 meV per atom below the crystal."]}, "run_times": {"this_property": ["Our DFT code, r²SCAN+U single point, 9 runs (9 atoms, 144 k-points): 12 to 23 s each on 4 vCPUs (AMD EPYC), summing to 3.0 min.", "Our DFT code, r²SCAN+U single point, 34 runs: from 6 s (18 atoms, 72 k-points) to 28 s (36 atoms, 36 k-points) on 16 vCPUs (AMD EPYC), summing to 8.8 min.", "Our DFT code, r²SCAN+U DFPT permittivity and Born charges with their ground state (9 atoms, 150 k-points, further k-points of its own for the field's response): 20 s on 16 vCPUs (AMD EPYC).", "phonopy, phonon spectrum and thermal properties from given force constants (9 atoms): 4 s on 4 vCPUs (AMD EPYC).", "phonopy, phonon density of states from given force constants (9 atoms): 3 s on 4 vCPUs (AMD EPYC).", "phonopy, phonon dispersion from given force constants (9 atoms): 2 s on 4 vCPUs (AMD EPYC).", "Together these used 2.6 vCPU-hours."]}}